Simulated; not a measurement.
{"formula": "Ca3Ga3TaSi2O14", "space_group": "P321", "property": "electronic permittivity and Born charges", "method": {"name": "HSE06 perturbation theory, with the ions held, on the structure from r²SCAN", "program": "dft", "known_error": "In our tests of HSE06 on 19 crystals without moments, the electronic permittivity was typically 2% from the measured one, and at worst 35% too low."}, "notes": ["Those differ slightly, which adds to the error of any difference between the runs, and can by itself fail a check.", "The indices and the reflectance, at normal incidence, hold well below the gap and above the vibrations, and the polarisability is by Clausius and Mossotti's relation. A single permittivity is a mean over directions, and the single index and the reflectance follow from the mean electronic permittivity. The principal indices are listed lowest first, and the birefringence is their spread.", "Tensors have x along a and y in the plane of a and b, and a Born tensor is that of the atom at its site's listed position, with a row for each direction of the field. An element's sites are numbered in the structure's order.", "The structure's stability wasn't tested in HSE06.", "The values leave out spin–orbit coupling.", "The remaining notes are on the crystal's structure and ground state.", "In a wide-gap oxide of Ti, V, Nb, Ta, Mo or W, the gap in r²SCAN is typically 0 to 15% below the measured edge of absorption, by our tests."], "caution": "Some of these results are doubtful; see the notes after them.", "values": {"electronic_permittivity": 3.14, "refractive_index": 1.77, "principal_refractive_indices": [1.752, 1.752, 1.811], "birefringence": 0.059, "reflectance_below_the_gap": 0.078, "electronic_polarisability_Å3_per_formula_unit": 28.1, "electronic_permittivity_tensor": [[3.07, 0, 0], [0, 3.07, 0], [0, 0, 3.28]], "born_charges_e": [{"site": "Ca", "mean": 2.48, "tensor": [[2.79, 0, 0], [0, 2.32, 0.06], [0, 0.12, 2.34]]}, {"site": "Ga", "mean": 2.97, "tensor": [[3.26, 0, 0], [0, 2.46, -0.35], [0, 0.28, 3.2]]}, {"site": "Ta", "mean": 5.73, "tensor": [[5.03, 0, 0], [0, 5.03, 0], [0, 0, 7.13]]}, {"site": "Si", "mean": 3.09, "tensor": [[3.17, 0.08, 0], [-0.08, 3.17, 0], [0, 0, 2.94]]}, {"site": "O1", "mean": -1.81, "tensor": [[-1.64, 0.02, 0], [-0.02, -1.64, 0], [0, 0, -2.13]]}, {"site": "O2", "mean": -2.17, "tensor": [[-1.55, 0.03, -0.31], [0.09, -2.4, -0.76], [-0.25, -0.86, -2.57]]}, {"site": "O3", "mean": -1.94, "tensor": [[-2.59, 0.24, 0.08], [0.26, -1.57, 0.14], [0.1, 0.15, -1.66]]}]}, "structure": {"cell": {"a": 8.105, "c": 4.978}, "sites": [["Ca", "3e", 0.4235, 0, 0], ["Ga", "3f", 0.7448, 0, 0.5], ["Ta", "1a", 0, 0, 0], ["Si", "2d", "1/3", "2/3", 0.5511], ["O", "2d", "1/3", "2/3", 0.2304], ["O", "6g", 0.0846, 0.2252, 0.2361], ["O", "6g", 0.1554, 0.679, 0.6903]], "relaxed_in": "r²SCAN", "starting_structure": "a measured one from the Crystallography Open Database"}, "ground_state": {"method": "r²SCAN", "program": "dft", "energy_above_hull_meV_per_atom": 4, "magnetic_order": "none"}, "notes_on_the_results": {"notes": ["The field's k-mesh was a little too coarse. So HSE06's response is corrected by two thirds of the change that r²SCAN shows from that mesh to a converged one, since HSE06's electronic permittivity changed by about that share in our tests. Uncorrected, the mean electronic permittivity is 3.12."]}, "run_times": {"this_property": ["HSE06 single point (23 atoms, 9 k-points): 11 s on 16 vCPUs (AMD EPYC).", "HSE06 DFPT permittivity and Born charges with their ground state (23 atoms, 9 k-points): 4.9 min on 16 vCPUs (AMD EPYC).", "r²SCAN DFPT permittivity and Born charges with their ground state (23 atoms, 9 k-points): 69 s on 4 vCPUs (AMD EPYC).", "r²SCAN DFPT permittivity and Born charges with their ground state (23 atoms, 36 k-points, 36-point k-mesh for the density and further k-points of its own for the field's response): 72 s on 4 vCPUs (Intel Xeon Platinum 8375C).", "Together these used 90 vCPU-minutes."]}}